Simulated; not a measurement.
{"property": "hyperfine couplings of a paramagnetic defect, as ESR and ENDOR would see them", "host": "α-quartz SiO₂", "formula": "SiO2", "defect": "As on a site of Si next to Sn on a site of Si", "symbol": "As_Si–Sn_Si", "charge": 0, "spin_S": "1/2", "method": "Every coupling is calculated by DFT, and not measured, in the plane-wave PAW program VASP 6.6.1 (a patched build), with the tensors as in Szász, Hornos, Marsman and Gali (Phys. Rev. B 88, 075202). Each is under its method's name: the screened hybrid HSE06; DD-PBE0, an unscreened hybrid with a share of 1/ε∞ = 0.417 of exact exchange (with ε∞ from r²SCAN in our DFT code); the meta-GGA r²SCAN; or the GGA PBEsol. With less exact exchange a trapped carrier tends to spread further. The cell has 144 sites, on r²SCAN's lattice from our DFT code, with the Γ point alone, a cutoff of 400 eV and the PAW files As_GW, O, Si_GW and Sn_d_GW. The starting structure and the spin came from an earlier search over sites, shapes and spins, in r²SCAN and HSE06 in our DFT code. HSE06 relaxed it at that spin, aiming at forces under 0.05 eV/Å. Each method was then made self-consistent at that one structure and spin, from HSE06's orbitals. The contact term includes VASP's perturbative term for the core's polarisation at O, which VASP finds with a GGA's potential in every method. It leaves out the frozen core's polarisation at As, Si and Sn. The calculation is scalar-relativistic, with no spin–orbit coupling, and so has no g shift and no orbital term. It has no vibrations either. Nuclear spins, moments and abundances are from EasySpin's table, after Stone (IAEA INDC(NDS)-0658 and 0650).", "lab_check": "For nuclei other than transition-metal guests' own, the method passed its check against 73 measured couplings of 45 centres: HSE06's median error in a coupling's size was 7%, with 65 within 30%. DD-PBE0's was 7%, r²SCAN's 10% and PBEsol's 19%. HSE06's median error in 16 measured quadrupole couplings' sizes was 8%, and 58 of 71 centres had the point group of their source's model. Signs weren't checked, and many of the measured values were read from abstracts or from others' tables. Another 8 measured centres have no finished calculation.", "known_error": "In tests in HSE06 on a few centres, the largest coupling of the atom with the most spin changed by up to 7% in a cell twice as large (5 centres, in SiC, AlN, Si₃N₄ and HfO₂), by up to 3% with a higher cutoff and finer grids (9 centres), and by under 1% when relaxed further (10). In the first two of those tests, weaker couplings changed by up to 11% and 6%. All of those were at the Γ point. For five more centres in smaller cells of InGaZnO₄, In₂O₃ and ZnO, three of them at a mean-value point, the higher cutoff and finer grids changed none by over 4%. In narrower gaps the spin reaches further, and the errors are larger: for Se⁺ in Si, in PBEsol, 512 sites on a mesh changed the nearest Si's coupling by about 20%, and a weaker one by over a factor of two. Each PAW file was tested on a few small radicals or free ions, against all-electron X2C in PySCF in the same functional, with the coupling's operator by our own code. Each isotope below has VASP's error in a for the worst test with s-like spin, and for the worst with pure p or d spin, whose a comes from polarisation alone, where there was such a test. Those errors are percentages of the all-electron HSE06 value, and a positive one lies on the side away from zero. With p or d spin, much of r²SCAN's and PBEsol's difference from HSE06 in a is this error in the core's treatment, so b and the atoms' spins compare the functionals more fairly. The field gradients weren't tested in that way. Quadrupole couplings of B, Zn, Ga, Ge and In may be somewhat off. Searching 61 defects again, with three times the random moves, found a lower state at 7 of their 183 stable charges (4%).", "definitions": "Couplings are for H = S·A·I, with the state's whole spin S, and include the sign of the isotope's magnetic moment. The isotropic part a is the contact term. The axial part b is half of the dipolar principal value of largest size, so an axial tensor has a + 2b along its axis and a − b across it. At g = 2, 28.0 MHz splits a line by 1 mT. Vzz is the electric field gradient's principal value of largest size, and η is |Vxx − Vyy|/|Vzz|. In the methods other than HSE06, b and Vzz are from the principal values whose axes lie nearest to HSE06's. An atom's spin is the net spin, in electrons, of all the space that is nearer to it than to any other atom, so a vacancy's is shared among its neighbours. The parts by angular momentum are those within its PAW sphere, which misses much of a diffuse orbital and can take in some of a neighbour's. Places are in Å from the defect's middle. They and the axes are in the Cartesian frame of the primitive cell below. A small v is a vacancy.", "notes": ["In the search this charge was never the lowest, at any Fermi level in the gap, so it would be seen only out of equilibrium, as after light or irradiation."], "structure_in_HSE06": {"in_words": "One As lies 0.47 Å from a 4-fold site of Si, with 4 O at 1.74 to 1.83 Å. One Sn lies on a 4-fold site of Si, with 4 O at 1.90 to 1.93 Å. Those two atoms are 3.25 Å apart.", "atoms_as_element_x_y_z_spin": ["As -0.41 1.28 0.91 0.43", "Sn 0.41 -1.28 -0.91 0.00", "O -0.69 0.24 -0.46 0.03", "O -1.36 0.45 2.12 0.05", "O -1.61 2.50 0.37 0.19", "O 1.22 0.55 1.26 0.22", "O 1.52 -2.06 0.43 0.00", "O 1.58 -0.81 -2.35 0.00", "O -0.71 -2.66 -1.64 0.00"]}, "spin_on_all_atoms_by_element": {"HSE06": {"As": 0.43, "O": 0.55, "Si": 0.02, "Sn": 0.0}, "DD-PBE0": {"As": 0.45, "O": 0.54, "Si": 0.02, "Sn": 0.0}, "r²SCAN": {"As": 0.42, "O": 0.56, "Si": 0.02, "Sn": 0.0}, "PBEsol": {"As": 0.4, "O": 0.57, "Si": 0.03, "Sn": 0.0}}, "isotopes": {"⁷⁵As": {"I": "3/2", "γ/2π_MHz/T": 7.315, "Q_barn": 0.314, "natural_abundance_percent": 100.0, "tests_on_radicals": {"with s-like spin": {"all_electron_a_in_HSE06_MHz": 1127, "VASP's_error_percent": {"HSE06": 2, "r²SCAN": -3, "PBEsol": 3}}, "with pure p spin": {"all_electron_a_in_HSE06_MHz": -25.0, "VASP's_error_percent": {"HSE06": 43, "r²SCAN": 218, "PBEsol": -30}}, "VASP's_error_in_b_in_HSE06_percent": 1}}, "¹¹⁹Sn": {"I": "1/2", "γ/2π_MHz/T": -15.966, "natural_abundance_percent": 8.59, "tests_on_radicals": {"with s-like spin": {"all_electron_a_in_HSE06_MHz": -4108, "VASP's_error_percent": {"HSE06": -2, "r²SCAN": -3, "PBEsol": 4}}, "with pure p spin": {"all_electron_a_in_HSE06_MHz": -1134, "VASP's_error_percent": {"HSE06": -9, "r²SCAN": -22, "PBEsol": 8}}, "VASP's_error_in_b_in_HSE06_percent": 0}}, "¹⁷O": {"I": "5/2", "γ/2π_MHz/T": -5.774, "Q_barn": -0.0256, "natural_abundance_percent": 0.038, "tests_on_radicals": {"with s-like spin": {"all_electron_a_in_HSE06_MHz": -275, "VASP's_error_percent": {"HSE06": 3, "r²SCAN": 15, "PBEsol": 6}}, "with pure p spin": {"all_electron_a_in_HSE06_MHz": -58.8, "VASP's_error_percent": {"HSE06": 5, "r²SCAN": 69, "PBEsol": 19}}, "VASP's_error_in_b_in_HSE06_percent": 2}}, "²⁹Si": {"I": "1/2", "γ/2π_MHz/T": -8.465, "natural_abundance_percent": 4.6832, "tests_on_radicals": {"with s-like spin": {"all_electron_a_in_HSE06_MHz": -416, "VASP's_error_percent": {"HSE06": 1, "r²SCAN": -5, "PBEsol": 2}}, "with pure p spin": {"all_electron_a_in_HSE06_MHz": -145, "VASP's_error_percent": {"HSE06": 3, "r²SCAN": -15, "PBEsol": 8}}, "VASP's_error_in_b_in_HSE06_percent": -1}}}, "about_the_shells": "No symmetry was imposed on the runs. The approximate point group has those of the crystal's operations that keep the nearby atoms within 0.07 Å (0.2 Å in a flexible network, if its bonds match), and the main spins and their couplings within 15%, in HSE06 or on a mesh if one was run. Spins and tensors are averaged over it, since the supercell and its k-point often have less symmetry than the defect. Where they split like nuclei by more than that, the group found is too low. A shell is the nuclei of one element that lie about as far from the defect's middle and whose principal values match within about 5% of the largest, by symmetry or by chance. Its values are their mean, and its place, neighbours and axis are those of one of them. Only the defect's own atoms, those with the most spin and the most strongly coupled are given, and none that lies nearly as close to the defect's image in the next cell. The values are for one frozen structure, whose spin can be gathered on fewer atoms than ESR finds. A real centre that hops or tunnels between like distortions shows their average, and one on another of the host's sites may differ.", "approximate_point_group": "C1", "shells": [{"nucleus": "⁷⁵As", "count": 1, "role": "the defect's own and the one with the most spin in HSE06", "place_Å": "-0.41 1.28 0.91", "neighbours": "4 O at 1.74 to 1.83 Å", "spin_on_each_atom": {"HSE06": 0.431, "DD-PBE0": 0.445, "r²SCAN": 0.42, "PBEsol": 0.396}, "spin_in_its_sphere_in_HSE06": {"s": 0.17, "p": 0.106, "d": 0.019}, "isotropic_a_MHz": {"HSE06": 4159, "DD-PBE0": 4292, "r²SCAN": 4020, "PBEsol": 3896}, "axial_b_MHz": {"HSE06": 98.9, "DD-PBE0": 110, "r²SCAN": 93.8, "PBEsol": 78.3}, "principal_values_in_HSE06_MHz": [4357, 4080, 4040], "axis_of_b_in_HSE06": "0.54 0.81 0.23", "quadrupole_coupling_eQVzz/h_MHz": {"HSE06": -90.2, "DD-PBE0": -98.6, "r²SCAN": -88.3, "PBEsol": -75.1}, "η_in_HSE06": 0.47}, {"nucleus": "¹¹⁹Sn", "count": 1, "role": "the defect's own", "place_Å": "0.41 -1.28 -0.91", "from_the_nearest_atom_with_the_most_spin_Å": 3.25, "neighbours": "4 O at 1.90 to 1.93 Å", "spin_on_each_atom": {"HSE06": 0.001, "DD-PBE0": 0.0, "r²SCAN": 0.001, "PBEsol": 0.003}, "spin_in_its_sphere_in_HSE06": {"s": 0.001}, "isotropic_a_MHz": {"HSE06": -30.5, "DD-PBE0": -9.33, "r²SCAN": -52.0, "PBEsol": -104}, "axial_b_MHz": {"HSE06": -1.19, "DD-PBE0": -0.99, "r²SCAN": -1.27, "PBEsol": -1.64}, "principal_values_in_HSE06_MHz": [-32.8, -30.0, -28.5], "axis_of_b_in_HSE06": "0.99 -0.03 -0.15"}, {"nucleus": "¹⁷O", "count": 1, "place_Å": "-1.61 2.50 0.37", "from_the_nearest_atom_with_the_most_spin_Å": 1.79, "neighbours": "1 Si at 1.62 Å and 1 As at 1.79 Å", "spin_on_each_atom": {"HSE06": 0.19, "DD-PBE0": 0.191, "r²SCAN": 0.192, "PBEsol": 0.19}, "spin_in_its_sphere_in_HSE06": {"s": 0.018, "p": 0.156}, "isotropic_a_MHz": {"HSE06": -150, "DD-PBE0": -160, "r²SCAN": -158, "PBEsol": -136}, "core's_part_of_a_in_HSE06_MHz": 24.6, "axial_b_MHz": {"HSE06": -32.2, "DD-PBE0": -32.5, "r²SCAN": -32.9, "PBEsol": -30.9}, "principal_values_in_HSE06_MHz": [-214, -118, -117], "axis_of_b_in_HSE06": "0.93 -0.33 0.19", "quadrupole_coupling_eQVzz/h_MHz": {"HSE06": -6.59, "DD-PBE0": -6.78, "r²SCAN": -6.35, "PBEsol": -6.11}, "η_in_HSE06": 0.43}, {"nucleus": "¹⁷O", "count": 1, "place_Å": "1.22 0.55 1.26", "from_the_nearest_atom_with_the_most_spin_Å": 1.83, "neighbours": "1 Si at 1.63 Å and 1 As at 1.83 Å", "spin_on_each_atom": {"HSE06": 0.22, "DD-PBE0": 0.221, "r²SCAN": 0.221, "PBEsol": 0.215}, "spin_in_its_sphere_in_HSE06": {"s": 0.017, "p": 0.183}, "isotropic_a_MHz": {"HSE06": -138, "DD-PBE0": -149, "r²SCAN": -146, "PBEsol": -122}, "core's_part_of_a_in_HSE06_MHz": 29.6, "axial_b_MHz": {"HSE06": -37.7, "DD-PBE0": -38.4, "r²SCAN": -38.2, "PBEsol": -35.3}, "principal_values_in_HSE06_MHz": [-213, -100, -100], "axis_of_b_in_HSE06": "-0.65 0.76 -0.01", "quadrupole_coupling_eQVzz/h_MHz": {"HSE06": -6.16, "DD-PBE0": -6.35, "r²SCAN": -5.94, "PBEsol": -5.69}, "η_in_HSE06": 0.6}, {"nucleus": "¹⁷O", "count": 1, "place_Å": "-1.36 0.45 2.12", "from_the_nearest_atom_with_the_most_spin_Å": 1.75, "neighbours": "1 Si at 1.63 Å and 1 As at 1.75 Å", "spin_on_each_atom": {"HSE06": 0.053, "DD-PBE0": 0.05, "r²SCAN": 0.053, "PBEsol": 0.059}, "spin_in_its_sphere_in_HSE06": {"s": 0.004, "p": 0.042}, "isotropic_a_MHz": {"HSE06": -37.8, "DD-PBE0": -37.1, "r²SCAN": -41.4, "PBEsol": -40.2}, "core's_part_of_a_in_HSE06_MHz": 6.82, "axial_b_MHz": {"HSE06": -9.69, "DD-PBE0": -9.48, "r²SCAN": -9.86, "PBEsol": -9.95}, "principal_values_in_HSE06_MHz": [-57.2, -28.2, -27.9], "axis_of_b_in_HSE06": "0.49 0.82 -0.29", "quadrupole_coupling_eQVzz/h_MHz": {"HSE06": -7.46, "DD-PBE0": -7.65, "r²SCAN": -7.24, "PBEsol": -7.0}, "η_in_HSE06": 0.33}, {"nucleus": "²⁹Si", "count": 1, "place_Å": "-2.17 2.98 -1.07", "from_the_nearest_atom_with_the_most_spin_Å": 3.15, "neighbours": "4 O at 1.61 to 1.62 Å", "spin_on_each_atom": {"HSE06": 0.01, "DD-PBE0": 0.009, "r²SCAN": 0.01, "PBEsol": 0.011}, "spin_in_its_sphere_in_HSE06": {"s": 0.002, "p": 0.005, "d": 0.004}, "isotropic_a_MHz": {"HSE06": -20.2, "DD-PBE0": -18.8, "r²SCAN": -20.5, "PBEsol": -22.0}, "axial_b_MHz": {"HSE06": -3.05, "DD-PBE0": -3.06, "r²SCAN": -3.03, "PBEsol": -2.94}, "principal_values_in_HSE06_MHz": [-26.3, -17.2, -17.1], "axis_of_b_in_HSE06": "0.01 -0.33 0.94"}, {"nucleus": "¹⁷O", "count": 1, "place_Å": "-0.69 0.24 -0.46", "from_the_nearest_atom_with_the_most_spin_Å": 1.74, "neighbours": "1 As at 1.74 Å and 1 Sn at 1.93 Å", "spin_on_each_atom": {"HSE06": 0.028, "DD-PBE0": 0.024, "r²SCAN": 0.028, "PBEsol": 0.036}, "spin_in_its_sphere_in_HSE06": {"s": 0.001, "p": 0.022}, "isotropic_a_MHz": {"HSE06": -11.8, "DD-PBE0": -10.0, "r²SCAN": -14.2, "PBEsol": -16.7}, "core's_part_of_a_in_HSE06_MHz": 3.73, "axial_b_MHz": {"HSE06": -5.49, "DD-PBE0": -5.09, "r²SCAN": -5.52, "PBEsol": -6.17}, "principal_values_in_HSE06_MHz": [-22.8, -6.65, -5.94], "axis_of_b_in_HSE06": "0.68 0.57 0.46", "quadrupole_coupling_eQVzz/h_MHz": {"HSE06": -7.88, "DD-PBE0": -8.03, "r²SCAN": -7.62, "PBEsol": -7.55}, "η_in_HSE06": 0.57}, {"nucleus": "²⁹Si", "count": 1, "place_Å": "2.12 0.40 2.61", "from_the_nearest_atom_with_the_most_spin_Å": 3.18, "neighbours": "4 O at 1.60 to 1.63 Å", "spin_on_each_atom": {"HSE06": 0.008, "DD-PBE0": 0.007, "r²SCAN": 0.008, "PBEsol": 0.009}, "spin_in_its_sphere_in_HSE06": {"s": 0.001, "p": 0.003, "d": 0.004}, "isotropic_a_MHz": {"HSE06": -6.21, "DD-PBE0": -4.7, "r²SCAN": -5.8, "PBEsol": -8.39}, "axial_b_MHz": {"HSE06": -2.2, "DD-PBE0": -2.18, "r²SCAN": -2.18, "PBEsol": -2.16}, "principal_values_in_HSE06_MHz": [-10.6, -4.22, -3.81], "axis_of_b_in_HSE06": "0.31 0.36 0.88"}], "agreement_between_methods": {"about": "Each is against HSE06. The overlap is 1 − Σ|s − s′|/Σ(|s| + |s′|) over all atoms, and is 1 where their spins are the same. The counts and the mean are over the shells above that have a principal value of 5 MHz or more in HSE06, and the mean is of the changes' sizes, in the principal value whose axis lies nearest to that of HSE06's largest.", "DD-PBE0": {"overlap_of_the_atoms'_spins": 0.98, "shells_with_the_same_sign_of_a": "8 of 8", "same_strongest_shell": true, "mean_change_in_the_largest_principal_value_percent": 14}, "r²SCAN": {"overlap_of_the_atoms'_spins": 0.99, "shells_with_the_same_sign_of_a": "8 of 8", "same_strongest_shell": true, "mean_change_in_the_largest_principal_value_percent": 13}, "PBEsol": {"overlap_of_the_atoms'_spins": 0.96, "shells_with_the_same_sign_of_a": "8 of 8", "same_strongest_shell": true, "mean_change_in_the_largest_principal_value_percent": 39}}, "host_crystal": {"space_group": "P3_221", "primitive_cell_Å": ["4.9192 0.0000 0.0000", "-2.4596 4.2602 0.0000", "0.0000 0.0000 5.4160"], "supercell_matrix": [[-2, 1, 0], [-2, -3, 0], [2, 1, 2]], "nearest_image_Å": 13}, "run_times": ["a rough start in PBEsol or PBEsol+U, an HSE06 relaxation, and the couplings in HSE06 and then in the three other methods, in VASP (144 atoms): 6,544 s on 16 vCPUs (AMD EPYC)."]}